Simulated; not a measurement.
{"material": "amorphous Si₈₇Al₁₃ oxynitride with 76% N", "family": "silicate glasses and oxynitrides", "design": {"base": "Si", "second": "Al", "second_percent": 13, "third": null, "third_percent": 0, "fourth": null, "fourth_percent": 0, "nitrogen": 76}, "nominal_atomic_percent": {"Al": 5.41, "N": 44.36, "O": 14.01, "Si": 36.22}, "method": "One cell of this glass, which learned potentials quenched from the melt and DFT then relaxed. One cell's values scatter about the glass's. Springs kept the hot anions from pairing. So fast a quench leaves more disorder than a real glass has, and the composition may really crystallise or unmix. VASP then calculated the cells in r²SCAN+rVV10 at one k-point, without spin. A cell counts as relaxed if no force is over 0.15 eV/Å. A learned potential proposes how the ions follow a strain or a field, and directions in which it slides are pinned. That can leave one cell's modulus a fifth too high. The moduli are Voigt's averages, an upper bound. Neighbours are counted within 1.32 times the cation's usual distance to its three nearest anions, and their means are over the cations. The mean bond length averages each kind of bond's median. The formation energy is from the elements' crystals and molecules, whose runs had their own cutoff and k-meshes, with no correction. The electrons' responses are plain r²SCAN's. The spectrum is of independent electrons on a finer mesh, with the empty bands raised by HSE06's shift. Tauc's line is fitted where α is 30,000 to 200,000 per cm, and no gap is given where it ends well below the cells' lowest transitions. The index is at 633 nm, from ε∞ in a finite field, with that spectrum's dispersion.", "check_against_measurements": {"summary": "Against measurements on dense films and bulk glasses of oxides and oxynitrides, this method's mean error, and its root-mean-square error in a change, were: density 1% low and 5% (45 cases); Young's modulus 18% low and 21% (29 cases); index 1% high and 3% (34 cases); dielectric constant κ 3% low and 37% (76 cases); Tauc gap 13% low and 23% (31 cases, and 1 with no value). Over amorphous materials of all sorts, they were 1% high and 2% for 50 bond lengths, and 1% high and 13% for 53 coordination numbers. No formation energy or thermal conductivity was compared.", "properties": {"density": {"bar": "met", "least_change_taken_as_resolved": "12%"}, "Young's modulus": {"bar": "missed, with an error in a change of 21% (23% among films), against a bar of 11% and 64% for predicting no change", "least_change_taken_as_resolved": "26%"}, "refractive index": {"bar": "missed, with an error in a change of 4.1% among films, against a bar of 3.5% and 19% for predicting no change", "least_change_taken_as_resolved": "7%"}, "dielectric constant κ": {"bar": "missed, with an error in a change of 37% (45% among films), against a bar of 15% and 90% for predicting no change", "least_change_taken_as_resolved": "57%"}, "Tauc gap": {"bar": "missed, with an error in a change of 23%, against a bar of 9% and 39% for predicting no change", "least_change_taken_as_resolved": "26%"}, "mean bond length": {"bar": "missed, with an error in a change of 2.7% among films, against a bar of 2% and 22% for predicting no change", "least_change_taken_as_resolved": "4%"}, "mean coordination number": {"bar": "missed, with an error in a change of 13% (15% among films), against a bar of 10% and 69% for predicting no change", "least_change_taken_as_resolved": "17%"}}}, "atoms_in_the_cell": {"Al": 5, "N": 45, "O": 14, "Si": 37}, "density_g_per_cm3": 2.972, "youngs_modulus_gpa": 216.72, "mean_coordination": 4.071, "mean_bond_length_angstrom": 1.74, "formation_energy_ev_per_atom": -1.469, "bulk_modulus_gpa": 152.92, "shear_modulus_gpa": 85.742, "failures": [], "structure_from_the_learned_potential": {"cubic_cell_side_angstrom": 10.435, "positions_angstrom": {"Al": [[10.027, 9.701, 6.28], [2.81, 4.542, 1.947], [5.272, 3.607, 8.57], [0.198, 4.786, 6.847], [2.656, 5.114, 5.93]], "N": [[4.658, 9.343, 0.138], [8.616, 5.624, 0.005], [9.688, 2.518, 0.982], [6.439, 8.996, 1.822], [10.048, 9.672, 4.389], [2.721, 0.282, 9.192], [6.678, 1.394, 1.484], [5.701, 5.178, 4.454], [1.9, 5.899, 2.842], [9.199, 3.556, 7.2], [7.399, 3.675, 1.801], [9.727, 4.81, 2.683], [8.61, 8.523, 6.357], [0.972, 4.807, 5.223], [1.568, 0.203, 2.323], [2.308, 8.553, 4.036], [0.825, 6.936, 9.877], [6.649, 4.78, 8.602], [0.172, 1.608, 8.699], [0.272, 8.182, 2.149], [3.465, 3.269, 9.063], [8.064, 7.898, 3.738], [2.03, 5.352, 7.764], [4.706, 4.177, 2.012], [9.012, 10.349, 1.945], [2.995, 7.945, 1.422], [2.855, 7.805, 8.948], [7.029, 6.088, 2.04], [5.402, 0.456, 5.837], [10.028, 6.301, 7.843], [5.19, 9.208, 8.192], [1.6, 3.152, 2.399], [5.945, 8.216, 5.513], [7.313, 10.002, 9.947], [2.348, 1.183, 4.508], [0.452, 4.175, 9.6], [3.64, 6.618, 5.577], [6.281, 3.223, 6.476], [5.133, 7.212, 3.077], [3.619, 3.586, 5.534], [5.466, 1.682, 8.584], [4.43, 10.134, 3.142], [7.417, 0.069, 4.272], [8.083, 2.336, 9.641], [5.631, 2.34, 3.867]], "O": [[7.722, 7.298, 8.469], [2.776, 5.351, 0.141], [7.517, 0.858, 7.482], [3.332, 1.429, 7.032], [7.9, 5.715, 6.389], [0.561, 9.63, 7.754], [6.093, 7.186, 10.131], [1.385, 7.645, 6.551], [3.442, 9.233, 6.261], [1.202, 2.684, 6.559], [10.338, 6.921, 4.379], [10.1, 1.92, 3.484], [9.68, 0.983, 6.133], [0.403, 9.919, 10.366]], "Si": [[1.402, 1.655, 3.179], [2.431, 7.102, 0.026], [5.566, 5.493, 2.735], [0.246, 9.788, 1.521], [8.606, 7.036, 7.141], [4.614, 8.884, 1.802], [10.338, 3.275, 2.321], [5.251, 3.618, 5.045], [2.742, 10.157, 3.601], [5.926, 2.867, 2.266], [2.19, 4.432, 9.205], [7.199, 6.153, 9.498], [5.113, 6.817, 4.819], [7.613, 4.275, 7.152], [1.874, 7.586, 2.656], [10.102, 5.757, 9.58], [7.388, 10.252, 1.249], [7.162, 1.02, 9.064], [9.04, 0.373, 3.65], [2.651, 7.982, 5.603], [0.972, 0.122, 8.992], [3.685, 9.267, 9.17], [9.755, 8.19, 3.594], [7.974, 2.397, 0.896], [7.532, 8.838, 5.069], [3.625, 1.61, 8.605], [2.625, 2.229, 5.839], [6.844, 7.632, 2.644], [8.322, 5.114, 1.668], [5.719, 0.604, 4.13], [10.165, 2.132, 7.088], [1.4, 7.042, 8.12], [6.15, 1.525, 6.898], [5.043, 9.317, 6.513], [9.88, 2.727, 9.724], [6.033, 8.818, 9.673], [0.516, 5.527, 3.816]]}}, "structure_relaxed_by_dft": {"cubic_cell_side_angstrom": 10.426, "positions_angstrom": {"Al": [[10.013, 9.693, 6.269], [2.809, 4.537, 1.936], [5.258, 3.599, 8.601], [0.208, 4.785, 6.847], [2.664, 5.107, 5.928]], "N": [[4.656, 9.329, 0.133], [8.6, 5.624, 0.011], [9.684, 2.526, 0.981], [6.43, 8.983, 1.817], [10.032, 9.66, 4.385], [2.709, 0.273, 9.193], [6.65, 1.394, 1.452], [5.684, 5.172, 4.442], [1.899, 5.893, 2.832], [9.198, 3.564, 7.189], [7.409, 3.659, 1.827], [9.721, 4.807, 2.694], [8.598, 8.514, 6.352], [0.982, 4.805, 5.223], [1.563, 0.202, 2.326], [2.306, 8.542, 4.031], [0.829, 6.931, 9.869], [6.636, 4.769, 8.594], [0.179, 1.611, 8.684], [0.269, 8.178, 2.139], [3.452, 3.257, 9.077], [8.057, 7.891, 3.729], [2.024, 5.337, 7.747], [4.706, 4.169, 1.991], [8.999, 10.355, 1.945], [2.999, 7.94, 1.422], [2.857, 7.794, 8.935], [7.025, 6.077, 2.041], [5.393, 0.464, 5.833], [10.017, 6.298, 7.839], [5.183, 9.198, 8.181], [1.606, 3.148, 2.393], [5.932, 8.219, 5.494], [7.311, 9.981, 9.932], [2.355, 1.184, 4.504], [0.451, 4.172, 9.608], [3.638, 6.616, 5.583], [6.301, 3.217, 6.454], [5.121, 7.205, 3.068], [3.624, 3.579, 5.544], [5.459, 1.683, 8.583], [4.432, 10.125, 3.14], [7.412, 0.079, 4.27], [8.084, 2.325, 9.63], [5.619, 2.339, 3.856]], "O": [[7.71, 7.294, 8.473], [2.774, 5.349, 0.139], [7.51, 0.849, 7.472], [3.325, 1.417, 7.036], [7.875, 5.722, 6.386], [0.555, 9.618, 7.741], [6.071, 7.169, 10.124], [1.38, 7.642, 6.549], [3.433, 9.23, 6.254], [1.201, 2.684, 6.542], [10.341, 6.917, 4.371], [10.092, 1.922, 3.486], [9.67, 0.985, 6.117], [0.392, 9.916, 10.355]], "Si": [[1.408, 1.655, 3.176], [2.433, 7.1, 0.025], [5.558, 5.488, 2.725], [0.24, 9.786, 1.52], [8.593, 7.034, 7.141], [4.61, 8.876, 1.799], [10.334, 3.28, 2.315], [5.253, 3.61, 5.042], [2.747, 10.145, 3.598], [5.923, 2.86, 2.255], [2.18, 4.423, 9.194], [7.181, 6.14, 9.495], [5.106, 6.811, 4.814], [7.604, 4.273, 7.142], [1.868, 7.581, 2.65], [10.089, 5.758, 9.583], [7.377, 10.239, 1.241], [7.157, 1.013, 9.058], [9.035, 0.377, 3.652], [2.645, 7.977, 5.598], [0.967, 0.121, 8.979], [3.68, 9.257, 9.161], [9.748, 8.179, 3.586], [7.972, 2.395, 0.897], [7.525, 8.833, 5.062], [3.615, 1.6, 8.608], [2.63, 2.225, 5.84], [6.836, 7.621, 2.638], [8.318, 5.106, 1.678], [5.712, 0.606, 4.124], [10.155, 2.134, 7.076], [1.4, 7.033, 8.113], [6.147, 1.53, 6.889], [5.035, 9.319, 6.502], [9.873, 2.722, 9.716], [6.03, 8.8, 9.657], [0.526, 5.518, 3.817]]}}, "run_times": ["melt and quench on the learned potential PET-MAD-S 1.6 (with VASP's single points, to correct its pressure), 6 runs (101 to 103 atoms): 3,566 to 6,379 s each on 4 vCPUs (AMD EPYC).", "r²SCAN+rVV10 relaxation in VASP, 6 runs (101 to 103 atoms): 154 to 390 s each on 16 vCPUs (AMD EPYC, Intel Xeon).", "r²SCAN response to a field in VASP, 4 runs (101 to 103 atoms): 446 to 897 s each on 16 vCPUs (AMD EPYC, Intel Xeon).", "r²SCAN+rVV10 force constants in VASP, 4 runs (101 to 103 atoms): 483 to 638 s each on 16 vCPUs (AMD EPYC).", "r²SCAN+rVV10 elastic constants in VASP, 6 runs (101 to 103 atoms): 536 to 783 s each on 16 vCPUs (AMD EPYC, Intel Xeon).", "HSE06 levels in VASP, 4 runs (101 to 103 atoms): 85 to 126 s each on 16 vCPUs (AMD EPYC, Intel Xeon).", "r²SCAN optical spectrum in VASP, 4 runs (101 to 103 atoms): 316 to 543 s each on 16 vCPUs (AMD EPYC, Intel Xeon)."]}